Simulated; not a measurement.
{"formula": "ThO2", "space_group": "Fm-3m", "property": "the gap and the moments in a hybrid functional", "method": {"name": "a hybrid functional, starting from the crystal as relaxed in r²SCAN", "program": "dft", "settings": {"hybrid": "r2SCAN0"}, "run_in": "r²SCAN0", "as_run": ["The DFT code calculated the crystal as relaxed in r²SCAN, with no atom moved, in r²SCAN0, which has 25% exact exchange at every range, with the rest of exchange and correlation from r²SCAN."], "in_general": "Bands and any moments are made self-consistent in the hybrid from the ground state's magnetic order, with atoms held and without spin–orbit coupling. The less a crystal screens, the more exact exchange it needs. In our tests against 125 nonmagnetic solids' measured gaps, HSE06 was mostly nearer where PBE0 gave under 5 eV, which averaged 0.5 too wide. PBE0 was nearer above. Beyond 6.5 eV both fell short. The DFT code gives the levels and the moments, and our own scripts find the band edges among them."}, "notes": ["The DFT code calculated the crystal as relaxed in r²SCAN, with no atom moved, in r²SCAN0, which has 25% exact exchange at every range, with the rest of exchange and correlation from r²SCAN."], "values": {"band_gap_by_r²SCAN0_in_eV": 7.17}, "structure": {"cell": {"a": 5.602}, "sites": [["Th", "4a", 0, 0, 0], ["O", "8c", 0.25, 0.25, 0.25]], "relaxed_in": "r²SCAN", "starting_structure": "a measured one from the Crystallography Open Database"}, "notes_on_the_results": {"notes": ["Band gap (r²SCAN0): 7.17 eV, indirect, from a point near k = (0.52, 0.52, 0) to a point near k = (0.66, 0.66, 0). At their nearest, the two edges' k-points lie 0.22 Å⁻¹ apart. The least direct gap is 7.27 eV, at a point near k = (0.6, 0.6, 0). r²SCAN's own gap is 4.91 eV, and its least direct gap is 4.99 eV. Here k is in the reciprocal axes of the conventional cell."]}, "run_times": {"this_calculation": ["r²SCAN0 single point with band energies (3 atoms, 5×5×5 k-mesh, bands at 5 k-points): 8 s on 16 vCPUs (AMD EPYC)."]}}